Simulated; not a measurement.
{"formula": "BaIn(AsO4)2", "space_group": "C2/m", "property": "orbital make-up of the electronic states", "method": {"name": "r²SCAN, with Löwdin's projections of the states", "program": "our DFT code", "known_error": "In our tests on 61 crystals, our DFT code and VASP agreed within 0.05 eV on a centre and 1 point on a share nine times in ten, but another choice of orbitals often changes a share by 10 to 60% of itself, and typically moves a centre by 0.1 eV, or by 0.3 for an early metal's d and 0.7 for a metal's p."}, "notes": ["Our DFT code projects the states on free atoms' orbitals, made orthogonal by Löwdin's method, and our own script averages over energy, so counts and shares are approximate.", "A shell's centre is the mean energy of the middle 80% of its filled states, over all its element's atoms, and its marks are the means around their 10% and 90% points. Its count includes its share of the bonds, so a formally empty shell has one too.", "What a shell has below the lowest energy that is counted, as in the 2s bands of N, O and F, is left out, so its count can be short.", "Energies are from the Fermi level, and states are counted down to −12 eV, or −17 for Ba 5p, In 5s and As 4s. A shell may have gaps between its marks, so its centre is a mean and needn't be a level. Weight in a distant band can pull a mark far out, and the centre too.", "Densities of states are of both spins, and are converged to about 5%, except beside narrow peaks and in dips. Those at the Fermi level are averaged over about 0.1 eV, so beside a steep edge they take in its tail.", "The rest of the states lies in shells that aren't named, such as most elements' outer s, or in no orbital, as between the atoms. Most metals' empty p shells aren't projected on, so their neighbours' counts and shares take in part of that weight.", "The empty d shell of Ba is projected on for the shares, and not for the counts.", "The d shell of Ba is wide enough to take in part of the neighbours' states, so its weight at the Fermi level can be too high.", "These states are calculated without spin–orbit coupling, which would split Ba 5p and In 5p.", "The remaining notes are on the crystal's structure and ground state.", "r²SCAN can give a metal moments that are too large, or that the real one lacks, and can choose the wrong order."], "caution": "The crystal's structure or ground state is in some doubt; see the notes after the results.", "structure": {"cell": {"a": 8.408, "b": 5.548, "c": 8.08, "beta": 94.29}, "sites": [["Ba", "2a", 0, 0, 0], ["In", "2c", 0, 0, 0.5], ["As", "4i", 0.3821, 0, 0.713], ["O", "4i", 0.2571, 0, 0.5347], ["O", "4i", 0.305, 0, 0.8971], ["O", "8j", 0.0055, 0.249, 0.2982]], "relaxed_in": "r²SCAN", "starting_structure": "a calculated one from the Alexandria database"}, "values": {"filled_shells": {"Ba 5p": {"electrons_per_atom": 5.9, "centre_eV": -9.84, "lower_mark_eV": -9.9, "upper_mark_eV": -8.9}, "In 5s": {"electrons_per_atom": 0.5, "centre_eV": -5.4, "lower_mark_eV": -8.2, "upper_mark_eV": -2.5}, "In 5p": {"electrons_per_atom": 0.7, "centre_eV": -3.76, "lower_mark_eV": -7.1, "upper_mark_eV": -1.7}, "As 4s": {"electrons_per_atom": 0.5, "centre_eV": -7.77, "lower_mark_eV": -9.1, "upper_mark_eV": -6.7}, "As 4p": {"electrons_per_atom": 1.2, "centre_eV": -4.09, "lower_mark_eV": -5.3, "upper_mark_eV": -2.4}, "O 2p": {"electrons_per_atom": 4.9, "centre_eV": -1.93, "lower_mark_eV": -5.3, "upper_mark_eV": -0.4}}, "states_at_the_fermi_level_per_eV_per_atom": 0.36, "mean_states_per_eV_per_atom_in_ranges_from_the_fermi_level": {"−1.5 to 0 eV": 1.16, "−0.3 to 0 eV": 0.78, "0 to 0.3 eV": 0.17, "0 to 1.5 eV": 0.056}, "shares_at_the_fermi_level_percent": {"O 2p": 98, "the rest": 1}, "states_at_the_fermi_level_per_eV_per_atom_of_its_element": {"Ba 5d": 0.015, "In 5s": 0.001, "In 5p": 0.007, "As 4s": 0.0, "As 4p": 0.007, "O 2p": 0.53}}, "ground_state": {"method": "r²SCAN", "program": "our DFT code", "energy_above_hull_meV_per_atom": 117, "magnetic_order": "ferromagnetic", "kind_of_order_is_decided_in_this_method": false}, "notes_on_the_results": {"notes": ["Within 1.5 eV of the Fermi level the density of states, per eV and atom and averaged over about 0.1 eV, is highest (1.59) at −1.10 eV. It stays above half of that from −1.68 to −0.78 eV, which reaches beyond those 1.5 eV. Within 1.5 eV of the Fermi level it is lowest (0.000) at the upper end of that range.", "The remaining notes are on the crystal's structure and ground state.", "The magnetic order is undecided, since the lowest states are too close to rank with confidence.", "The ground state's Fermi level lies about 0.5 eV below a gap of about 3.5 eV, with 1 hole between them for every 12 atoms. The crystal's carriers and moments are those of holes in its anions' p bands. A functional without exact exchange spreads such holes too far, and so can a hybrid on the same symmetric structure. A real crystal would probably trap them, on single anions or in bonds between two, and not be a magnetic metal."]}, "run_times": {"this_property": ["Our DFT code, r²SCAN single point with density of states, 2 runs (12 atoms, 320 k-points, 1,568-point k-mesh for the density of states, spin-polarised): 80 to 84 s each on 16 vCPUs (AMD EPYC).", "Of these, the runs added for the analysis of the shells (methods run: r²SCAN) used 21 vCPU-minutes.", "Of these, the runs added for the analysis of the Fermi level (methods run: r²SCAN) used 22 vCPU-minutes.", "A calculation may also rest on runs that weren't added for it."]}}